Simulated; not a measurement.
{"formula": "SiC", "space_group": "F-43m", "property": "point defect", "of": {"defect": "W on Si's site"}, "method": {"name": "r²SCAN supercell at one k-point, searched from several starting structures in PBEsol, relaxed in VASP, given its energies by single points in our DFT code, corrected for its size, and set against HSE06's band edges, with VASP's changes of energy in a larger supercell of 144 atoms", "program": "VASP 6.6.1 for the supercells' structures, with our DFT code for their energies, our DFT code for the band edges and the permittivity, and pydefect 0.10.1 for the correction", "known_error": "Twenty-nine levels of Ti to Cu, nearly all in tetrahedral semiconductors, were 0.2 eV from measured ones on average, but both in gaps of over 3.5 eV were 0.8 too high; formation energies were 0.5 eV off for Schottky and Frenkel pairs, nearly all in halides, and a like calculation of neutral oxygen vacancies was 0.8 eV off; those tests had no larger supercell and no 4d or 5d guest. All those tests but the oxygen vacancies' had VASP's energies for the supercells, and not our DFT code's. The cells weren't relaxed again in our DFT code, which would usually change the energies only slightly. A capture's relaxation and emission peak are more sensitive to that."}, "notes": ["Where W has a partly filled d or f shell, its levels are less sure, since r²SCAN misplaces such a shell.", "Spin–orbit coupling is left out, though it is strong in the 5d shell of W, so any level or spin that involves that shell is less sure.", "The remaining notes are on the crystal's structure and ground state.", "The gap in r²SCAN is typically 20 to 30% too narrow, by our tests."], "caution": "Some of these results are doubtful; see the notes after them.", "structure": {"cell": {"a": 4.356}, "sites": [["Si", "4a", 0, 0, 0], ["C", "4c", 0.25, 0.25, 0.25]], "relaxed_in": "r²SCAN", "starting_structure": "a measured one from the Crystallography Open Database"}, "values": {"host_band_gap_eV": 2.23, "stable_charges": [2, 1, 0], "transition_levels": [{"charges": "+2/+1", "above_valence_band_eV": 1.3, "below_conduction_band_eV": 0.93}, {"charges": "+1/0", "above_valence_band_eV": 1.91, "below_conduction_band_eV": 0.32}], "formation_energy_with_fermi_level_at_valence_band_top_eV": {"+2": 1.14, "+1": 2.44, "0": 4.34, "-1": 7.22}, "formation_energy_with_fermi_level_in_mid_gap_eV": 3.37, "growth_for_these_energies": {"favours_the_defect": "most", "chemical_potentials_from_elements_at_0_K_eV": {"W": -0.35, "Si": -0.6}, "in_equilibrium_with": ["solid WC from the Materials Project"]}, "unpaired_electrons": {"+2": 0, "+1": 1, "0": 2}, "capture_of_a_carrier": {"charge_before": 1, "captures": "hole", "zero_phonon_line_eV": 1.3, "relaxation_energy_eV": 0.27, "mean_phonon_energy_meV": 93, "huang_rhys_factor": null, "classical_barrier_to_nonradiative_capture_eV": null, "emission_peak_if_radiative_eV": 1.04, "emission_width_at_300_K_eV": 0.38}}, "measured": ["Measured on SiC (4H, P63mc): defect level below the conduction band 1.45 eV (for W, deep donor (+/0), approximate optical photoionization threshold, photo-induced absorption threshold)."], "ground_state": {"method": "r²SCAN", "program": "our DFT code", "energy_above_hull_meV_per_atom": 0, "magnetic_order": "none"}, "notes_on_the_results": {"notes": ["Charges from +2 to −2 were calculated, in a supercell of 72 atoms whose images lie 9.7 Å apart. There, at one mean-value k-point, away from Γ, VASP relaxed 19 defect structures with PBEsol, and then, with r²SCAN, the best at each charge that the defect held. A relaxation stops, often at its first step in the second functional, once it is predicted to gain under 4 meV more in the first or 8 meV in the second, and that gain is counted. One that runs out of steps may have up to 50 meV left. The size correction (after Kumagai and Oba) uses a static permittivity of 9.8.", "Aligned by the mean electrostatic potential, HSE06's valence-band top lies 0.50 eV below r²SCAN's, and its conduction-band bottom 0.01 eV above r²SCAN's, whose gap is 1.72 eV with the supercell's settings. Unless it is said below, a deep level stays put while those edges move, so its depth changes by that edge's shift.", "The formation energies and levels are from single points in our DFT code with r²SCAN, at the same k-point, on the structures that VASP relaxed: the perfect cell's and the defect's at charges of +2, +1, 0, −1 and −2. The elements' energies are our DFT code's too, as the chemical potentials are. The structures, the spins, the orbitals that decide which states count, the changes in the larger supercell and the relaxation that follows a capture are VASP's. So are r²SCAN's own gap and band edges above.", "With r²SCAN, VASP also relaxed the states that are stable or nearly so in a larger supercell, of 144 atoms whose images lie 12.7 Å apart, and corrected them likewise. That changed their energies by −0.09 eV at +2, −0.01 eV at +1 and +0.03 eV at 0. The results include those changes, while the structures, the relaxation that follows a capture and any other state's energy are the first cell's. Counting from the valence-band top, the first cell alone gave (+2/+1) at 1.22 eV; (+1/0) at 1.86 eV.", "At a charge of +2, it has 4 C at 1.96 Å, where Si had 4 C at 1.89 Å. At a charge of +1, with one unpaired electron and 81% of the atoms' spin on one W, it has 4 C at 1.99 Å, where Si had 4 C at 1.89 Å. At a charge of 0, with two unpaired electrons and 84% of the atoms' spin on one W, it has 4 C at 2.04 Å, where Si had 4 C at 1.89 Å.", "At a charge of +1 the defect can capture a hole from the valence-band top, which frees 1.30 eV. The atoms then move, by 0.6 amu^½ Å in mass-weighted distance, and give 0.27 eV to phonons, so the emission peaks at 1.04 eV. Of that relaxation, 0.10 eV is the correction for the cell's size, mostly for the ions' polarisation beyond it. The motion and its forces are only those within the cell. By the forces that set off that motion, the phonons' mean energy is 93 meV. That makes the band 0.37 eV wide at half its height in the cold, and 0.38 eV at 300 K. The classical barrier to capture and the Huang–Rhys factor are too sensitive to the small forces that were left on the initial structure to be given. Any error in HSE06's gap passes into these energies. Stiff modes rule the phonons' mean energy, so a Huang–Rhys factor made from it would be a lower bound. This isn't the light of a transition within W's own d or f shells, which wasn't calculated. In our tests in GaN, this method's emission peaks were 0.15 to 0.9 eV too low.", "With the Fermi level at the valence-band top, the formation energy is 10.54 eV at a charge of −2. By these runs that charge is never stable, and in a larger cell the defect may not keep it.", "At a charge of −1, where it isn't stable, the last carriers may be the band's own, which only so small a cell holds near the defect. Each charge's spin was chosen at a k-point that splits degenerate levels, and in PBEsol unless another came close there, so a higher one may be the true one. Only the nearest neighbours are listed, so longer bonds may be left out.", "The functionals r²SCAN, HSE06 and DD-RSH-CAM agree that this defect can turn positive (a donor level), and that it is stable at a charge of +2, +1 and 0. A level counts here however deep it is, and needn't dope the crystal. Of the levels that can be compared, (+1/0) differs most: r²SCAN, HSE06 and DD-RSH-CAM put it 86%, 79% and 72% of the way up their gaps, and differ by 14% of the gap. These results aren't independent: each hybrid starts from r²SCAN's structures and spins and tries no other charge, and r²SCAN takes HSE06's band edges. The programs differ too, since r²SCAN's energies are our DFT code's and a hybrid's are VASP's, which can account for part of any disagreement. In r²SCAN, the two programs put this defect's levels up to 0.02 eV apart, or 1.0% of the gap."]}, "run_times": {"this_property": ["Our DFT code, r²SCAN single point, 7 runs: from 3 s (2 atoms, 432 k-points) to 23 s (72 atoms, 1 k-point, spin-polarised, charged cell) on 4 vCPUs, summing to 93 s.", "Our DFT code, HSE06 single point with band energies (2 atoms, 432 k-points, bands at 1 k-point): 4 s on 16 vCPUs (AMD EPYC).", "Our DFT code, r²SCAN single point with band energies (2 atoms, 10×10×10 k-mesh, bands at 4 k-points): 3 s on 4 vCPUs (AMD EPYC).", "Our DFT code, r²SCAN DFPT Γ-point phonons, permittivity and Born charges with their ground state (2 atoms, 432 k-points, further k-points of its own for the field's response): 5 s on 4 vCPUs (AMD EPYC).", "pydefect, finite-size charge corrections, 23 runs: 2 to 3 s each on 4 vCPUs (AMD EPYC), summing to 59 s.", "Its runs, timed or not, include those on the perfect crystal, and any on an element, but not those behind its hull of competing phases."]}}